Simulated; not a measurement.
{"formula": "MgSnP2", "space_group": "I-42d", "property": "point defect", "of": {"defect": "P on Sn's site"}, "method": {"name": "r²SCAN supercell at one k-point, searched from several starting structures in PBEsol, corrected for its size, and set against HSE06's band edges", "program": "VASP 6.6.1, with our DFT code for the band edges and the permittivity, and pydefect 0.10.1 for the correction", "known_error": "This sort of defect wasn't checked systematically, but donors' levels deeper than 0.1 eV were 0.4 eV from measured ones on average, and anion vacancies' 0.6 eV; formation energies were 0.5 eV off for Schottky and Frenkel pairs, nearly all in halides, and a like calculation of neutral oxygen vacancies was 0.8 eV off."}, "notes": ["Charges from +1 to −3 were calculated, in a supercell of 48 atoms whose images lie 11.0 Å apart. There, at one mean-value k-point, away from Γ, VASP relaxed 14 defect structures with PBEsol, and then, with r²SCAN, the best at each charge that the defect held. A relaxation stops, often at its first step in the second functional, once it is predicted to gain under 4 meV more in the first or 8 meV in the second, and that gain is counted. One that runs out of steps may have up to 50 meV left. The size correction (after Kumagai and Oba) uses a static permittivity of 10.4 to 11.1 by axis.", "The remaining notes are on the crystal's structure and ground state.", "The gap in r²SCAN is typically 20 to 30% too narrow, by our tests."], "caution": "Some of these results are doubtful; see the notes after them.", "structure": {"cell": {"a": 5.901, "c": 11.496}, "sites": [["Mg", "4a", 0, 0, 0], ["Sn", "4b", 0, 0, 0.5], ["P", "8d", 0.2537, 0.25, 0.125]], "relaxed_in": "r²SCAN", "starting_structure": "a calculated one from the Materials Project"}, "values": {"host_band_gap_eV": 2.09, "stable_charges": [1, 0], "further_charges_may_be_stable": true, "transition_levels": [{"charges": "+1/0", "above_valence_band_eV": null, "below_conduction_band_eV": null}], "formation_energy_with_fermi_level_at_valence_band_top_eV": {"+1": 0.19, "0": null, "-1": 3.84, "-2": 6.14, "-3": 8.61}, "formation_energy_with_fermi_level_in_mid_gap_eV": 1.23, "growth_for_these_energies": {"favours_the_defect": "most", "chemical_potentials_from_elements_at_0_K_eV": {"P": -0.19, "Sn": -0.04}, "in_equilibrium_with": ["solid Mg₃P₂ from the Materials Project", "solid MgP₄ from the Materials Project"]}, "opposite_growth": {"chemical_potentials_from_elements_at_0_K_eV": {"P": -0.22, "Sn": 0.0}, "in_equilibrium_with": ["elemental Sn", "solid Mg₃P₂ from the Materials Project"], "adds_to_formation_energy_eV": 0.07}, "unpaired_electrons": {"+1": 0, "0": 1}}, "ground_state": {"method": "r²SCAN", "program": "our DFT code", "energy_above_hull_meV_per_atom": 0, "magnetic_order": "none"}, "notes_on_the_results": {"notes": ["Aligned by the mean electrostatic potential, HSE06's valence-band top lies 0.27 eV below r²SCAN's, and its conduction-band bottom 0.06 eV above r²SCAN's, whose gap is 1.76 eV with the supercell's settings. These values leave out spin–orbit coupling, which hardly changes the ground state's gap. Unless it is said below, a deep level stays put while those edges move, so its depth changes by that edge's shift.", "It isn't known whether the defect can turn negative.", "At a charge of +1, it has 4 P at 2.23 Å, where Sn had 4 P at 2.52 Å. At a charge of 0 the defect has the localised electron. 24% of its orbital is on one P, with 45% in all on four more P nearby. The first P's 4 bonds to P, of 2.23 Å, lengthen by between 0.05 and 0.16 Å.", "At a charge of −3 it or the atoms near it can rearrange, but the best such structure that was found misses being stable by 0.66 eV where it comes nearest: it has 3 P at 2.19 to 2.24 Å, where Sn had 4 P at 2.52 Å (of which 1 P is now 3.69 Å away), and lies 1.5 Å off the site.", "The following capture's numbers are only for information, and aren't settled, since the energy of one of its two charges isn't. At a charge of 0 the defect can capture a hole from the valence-band top, which frees 1.48 eV. The atoms then move, by 2.1 amu^½ Å in mass-weighted distance, and give 0.30 eV to phonons, so the emission peaks at 1.17 eV. Of that relaxation, 0.06 eV is the correction for the cell's size, mostly for the ions' polarisation beyond it. The motion and its forces are only those within the cell. By the forces that set off that motion, the phonons' mean energy is 34 meV, and so the Huang–Rhys factor is 8.8. That makes the band 0.24 eV wide at half its height in the cold, and 0.32 eV at 300 K. The two states' parabolas cross 1.1 eV up, which is the classical barrier to capture without light. Any error in HSE06's gap passes into these energies.", "At a charge of 0 the electron is loosely trapped. In our tests such ones came out up to 1.1 eV deeper than in HSE06, so that charge's energy and levels aren't settled.", "These numbers aren't settled, and are only for information. With the Fermi level at the valence-band top, the formation energy came out at 1.67 eV at a charge of 0. A localised carrier's energy is from an orbital of the distorted cell without it, and moves with its band edge from r²SCAN to HSE06. Counted from the valence-band top, the runs put the level (+1/0) at 1.48 eV.", "The size correction reaches 1.7 eV, so the energy at a charge of −3 is less sure. Only the nearest neighbours are listed, so longer bonds may be left out."]}, "run_times": {"this_property": ["Our DFT code, r²SCAN single point (8 atoms, 75 k-points): 9 s on 4 vCPUs (Intel Xeon Platinum 8488C).", "Our DFT code, HSE06 single point with band energies (8 atoms, 75 k-points, bands at 3 k-points): 26 s on 16 vCPUs (AMD EPYC).", "Our DFT code, r²SCAN single point with band energies (8 atoms, 5×5×5 k-mesh, bands at 4 k-points): 4 s on 4 vCPUs (AMD EPYC 9R45).", "Our DFT code, r²SCAN DFPT Γ-point phonons, permittivity and Born charges with their ground state (8 atoms, 75 k-points, 7×7×7 k-mesh for the density and further k-points of its own for the field's response): 73 s on 4 vCPUs (Intel Xeon 6975P-C).", "pydefect, finite-size charge corrections, 21 runs: 2 to 3 s each on 4 vCPUs, summing to 44 s.", "Its runs, timed or not, include those on the perfect crystal, and any on an element, but not those behind its hull of competing phases."]}}